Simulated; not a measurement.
{"material": "amorphous Y₀.₇Al₀.₃O₁.₀₉N₀.₂₇ on monolayer WS₂", "family": "amorphous insulators on monolayer channels", "design": {"channel": "WS2", "host": "Y", "guest": "Al", "share": 0.3, "nitrogen": 0.2}, "what": "one periodic stack of amorphous Y₀.₇Al₀.₃O₁.₀₉N₀.₂₇ and monolayer WS₂, with two interfaces", "formula": "Al15W12Y35H8N14O58S24", "method": "A stack is periodic, with one perfect trigonal prismatic sheet of 12 formula units between the two faces of a film of the insulator. The film was melted and quenched alone by the learned potential PET-MAD, with every mass set to 25 u, and four hydrogens on each face, which extra anions balance (two H₂O in an oxide). Restraints kept it within 21 Å, the anions apart, and each hydrogen on an anion near its face. That potential, with D3's dispersion, laid the sheet on the film and set the stack's height. Then r²SCAN+rVV10 relaxed its atoms for up to about eight steps at Γ, and r²SCAN at one other k-point lined up the sheet and the film's middle by the potentials at their atoms. The insulator's edges are medians over 6 cells of the glass alone, which PET-MAD quenched and r²SCAN relaxed. They are from PBE0 with 1/ε∞ of exact exchange, in one snapshot of PET-MAD's zero-point and 300 K vibrations. The sheet is cut from the 2H crystal, as r²SCAN+rVV10 relaxes that. Its edges are the free sheet's in HSE06, each moved as spin–orbit coupling moves r²SCAN's. The code is our DFT code, but for the crystal, the spin–orbit shifts and the glass's ε∞, which are VASP's.", "check_against_measurements": {"summary": "This method failed its check, against 20 barriers for holes by photoemission on MoS₂ and WS₂ of one or more layers. A change of insulator was 1.31 eV off (root mean square), where 0.5 was allowed and predicting no change gives 1.28. The values were 1.0 eV off, and the worst, one each of TiO₂ and ZnO, 2.5 eV. Three changes of channel on silica were 0.95 eV off, against 0.57. Six conduction edges by internal photoemission were from 0.4 eV too low to 1.4 eV too high. These figures are from before hydrogen was tethered to the anions in the melt. The channel's gap, which the barrier for electrons subtracts, is unchecked, as are the density, the permittivity and the bonds.", "properties": {}}, "caveats": ["The barriers rest on the dipoles of the film's faces, which the potential and the assumed amount of hydrogen set, and the standard errors leave that out. The potential feels no long-range field, and nothing keeps a film unpolarised. So a stack's barriers are for the film's middle, between faces whose own can differ by 2 eV. An insulator that is grown on a sheet may meet it quite differently, and its screening of the sheet's gap isn't included.", "A stack has a gap if r²SCAN gives it over 0.3 eV at its one k-point. The others are averaged in, and the mean is unsound if they are the majority.", "By our own rule, a cell is partly crystallised if its cations' strongest Bragg peak is over half a perfect crystal's. Glassy ones have 0.15 to 0.4 of it, and some lie between.", "The hybrid's gaps of these glasses can miss those of real films by about 2 eV either way. Silica's is 9.9 eV against a measured 8.9 (Afanas'ev and Stesmans, 2000).", "The quick quench leaves defects in some films, such as molecules of water, or silicon with under four anions."], "against_photoemission": "This very pair wasn't compared. In the check's Y₂O₃ on monolayer WS₂, the barrier for holes is 1.40 eV below one group's measured value. Nitrogen moves the valence edge, and this design may miss by another amount.", "this_stack": {"electron_barrier_ev": 3.055, "hole_barrier_ev": -0.682, "r2scan_gap_at_one_k_point_ev": 0.314}, "mean_of_all_stacks": {"electron_barrier_ev": 2.818, "hole_barrier_ev": -0.444, "percent_with_a_gap": 75.0}, "partly_crystallised": false, "strongest_bragg_peak_of_the_cations": 0.219, "closest_pair_across_without_hydrogen": {"atoms": "S–N", "angstrom": 2.86}, "hydrogens_on_no_anion": 0, "oxygens_with_two_or_more_hydrogens": 0, "quench_ps": 14.1, "structure_from_learned_potential": {"lattice_angstrom": [[10.97, 0.0, 0.0], [-5.485, 9.5, 0.0], [0.0, 0.0, 24.624]], "sites_fractional": [["W", 0.171, 0.6829, 0.0592], ["S", 0.8383, 0.351, 0.996], ["S", 0.8366, 0.3486, 0.124], ["W", 0.3371, 0.0171, 0.058], ["S", 0.0041, 0.6835, 0.9965], ["S", 0.0061, 0.6839, 0.1233], ["W", 0.1713, 0.1843, 0.0603], ["S", 0.8382, 0.8496, 0.997], ["S", 0.8384, 0.85, 0.1245], ["W", 0.337, 0.5157, 0.0596], ["S", 0.0029, 0.1841, 0.9985], ["S", 0.0046, 0.184, 0.1241], ["W", 0.5058, 0.8511, 0.0581], ["S", 0.1702, 0.5154, 0.9963], ["S", 0.1727, 0.5188, 0.1238], ["W", 0.5031, 0.3484, 0.0598], ["S", 0.1687, 0.0172, 0.9963], ["S", 0.1727, 0.0179, 0.1226], ["W", 0.6728, 0.6845, 0.0607], ["S", 0.3363, 0.3487, 0.9963], ["S", 0.3382, 0.3505, 0.1236], ["W", 0.8371, 0.0153, 0.0607], ["S", 0.5062, 0.6817, 0.9958], ["S", 0.5039, 0.6856, 0.1218], ["W", 0.6723, 0.1828, 0.0592], ["S", 0.3376, 0.8496, 0.9947], ["S", 0.3388, 0.8527, 0.1206], ["W", 0.8394, 0.516, 0.0604], ["S", 0.5053, 0.1825, 0.9957], ["S", 0.5036, 0.1802, 0.1221], ["W", 0.0041, 0.8498, 0.0602], ["S", 0.6735, 0.5189, 0.9981], ["S", 0.6713, 0.5141, 0.1231], ["W", 0.004, 0.3512, 0.0608], ["S", 0.6736, 0.0167, 0.9954], ["S", 0.6692, 0.0153, 0.1231], ["Al", 0.4045, 0.0224, 0.386], ["O", 0.9385, 0.1578, 0.5938], ["N", 0.2541, 0.3753, 0.618], ["Y", 0.9474, 0.8387, 0.8207], ["Al", 0.5439, 0.813, 0.6864], ["N", 0.9566, 0.7677, 0.7355], ["Y", 0.7761, 0.5401, 0.7081], ["N", 0.9414, 0.1462, 0.3373], ["O", 0.63, 0.4796, 0.3361], ["Y", 0.0242, 0.0442, 0.5375], ["O", 0.6203, 0.0173, 0.2618], ["Y", 0.2964, 0.1718, 0.6416], ["O", 0.0956, 0.5087, 0.5668], ["O", 0.739, 0.2958, 0.3687], ["O", 0.4323, 0.6558, 0.5728], ["Y", 0.357, 0.2602, 0.4596], ["N", 0.4755, 0.1848, 0.8038], ["O", 0.9407, 0.981, 0.4489], ["Y", 0.5808, 0.7975, 0.2592], ["O", 0.7797, 0.7096, 0.4456], ["Al", 0.0577, 0.2471, 0.2804], ["Y", 0.2441, 0.4537, 0.5303], ["O", 0.0077, 0.2988, 0.7824], ["O", 0.1156, 0.5723, 0.7373], ["Y", 0.0076, 0.2035, 0.4248], ["O", 0.4177, 0.4736, 0.412], ["O", 0.0308, 0.385, 0.2605], ["Y", 0.3014, 0.7046, 0.3945], ["Y", 0.1759, 0.8104, 0.7292], ["Al", 0.4521, 0.7377, 0.5089], ["Al", 0.2842, 0.4082, 0.3634], ["Y", 0.6925, 0.9982, 0.5878], ["O", 0.6783, 0.1257, 0.8542], ["O", 0.6572, 0.5394, 0.7866], ["O", 0.7427, 0.6176, 0.5949], ["N", 0.5208, 0.3652, 0.6782], ["O", 0.1659, 0.8733, 0.2344], ["O", 0.4969, 0.0775, 0.4537], ["O", 0.7514, 0.8525, 0.3209], ["O", 0.0444, 0.9417, 0.6121], ["O", 0.2021, 0.0362, 0.4861], ["O", 0.2177, 0.7739, 0.6407], ["O", 0.7046, 0.8407, 0.6634], ["Al", 0.0789, 0.1933, 0.7596], ["O", 0.2118, 0.9793, 0.8651], ["Y", 0.2135, 0.5689, 0.6491], ["O", 0.0778, 0.162, 0.8797], ["O", 0.8614, 0.486, 0.5229], ["Y", 0.548, 0.179, 0.7185], ["O", 0.8494, 0.4768, 0.2687], ["Y", 0.9212, 0.925, 0.6903], ["O", 0.3222, 0.9777, 0.3143], ["O", 0.5203, 0.9186, 0.5234], ["O", 0.7575, 0.0892, 0.4368], ["Al", 0.1465, 0.8354, 0.3056], ["O", 0.6162, 0.3747, 0.449], ["N", 0.414, 0.635, 0.7086], ["Y", 0.8851, 0.3695, 0.5964], ["O", 0.9239, 0.5427, 0.6491], ["Al", 0.7636, 0.8591, 0.4687], ["Al", 0.578, 0.9631, 0.449], ["O", 0.4355, 0.6549, 0.3251], ["Y", 0.3157, 0.2269, 0.8531], ["O", 0.4369, 0.1985, 0.3737], ["O", 0.1671, 0.4731, 0.3676], ["O", 0.0356, 0.8895, 0.3384], ["Y", 0.7195, 0.092, 0.3404], ["Al", 0.3689, 0.9496, 0.6408], ["O", 0.7883, 0.8996, 0.5375], ["Y", 0.5114, 0.5274, 0.6132], ["N", 0.537, 0.9658, 0.6622], ["Y", 0.4523, 0.4541, 0.7476], ["O", 0.2511, 0.8777, 0.4127], ["Y", 0.4243, 0.991, 0.2339], ["O", 0.0086, 0.3561, 0.6715], ["O", 0.2565, 0.3616, 0.2913], ["N", 0.7804, 0.3591, 0.7473], ["O", 0.7151, 0.1941, 0.5561], ["O", 0.981, 0.3782, 0.4603], ["O", 0.0094, 0.6156, 0.4196], ["O", 0.4202, 0.5463, 0.8303], ["O", 0.7706, 0.8434, 0.862], ["O", 0.5088, 0.9379, 0.3769], ["Al", 0.0488, 0.5685, 0.4889], ["Y", 0.0351, 0.8347, 0.4325], ["Y", 0.3097, 0.9226, 0.5103], ["O", 0.4631, 0.2213, 0.2491], ["Y", 0.6065, 0.6553, 0.3791], ["Y", 0.2841, 0.1672, 0.3041], ["Y", 0.699, 0.5459, 0.5092], ["O", 0.5891, 0.6034, 0.2301], ["O", 0.145, 0.6771, 0.3162], ["N", 0.0555, 0.0834, 0.2574], ["Al", 0.0743, 0.2578, 0.6397], ["N", 0.5756, 0.7872, 0.4483], ["Y", 0.4469, 0.0054, 0.8482], ["N", 0.9444, 0.0157, 0.7779], ["Y", 0.6935, 0.3479, 0.8338], ["Al", 0.609, 0.3442, 0.3793], ["O", 0.2567, 0.2818, 0.778], ["Y", 0.2946, 0.6143, 0.7889], ["Y", 0.7453, 0.273, 0.474], ["O", 0.093, 0.1546, 0.6892], ["O", 0.3572, 0.0456, 0.5856], ["O", 0.2116, 0.2287, 0.3845], ["Y", 0.8511, 0.0727, 0.8453], ["Y", 0.9651, 0.4739, 0.3529], ["Y", 0.988, 0.7184, 0.5959], ["O", 0.0754, 0.7497, 0.5141], ["O", 0.8466, 0.6085, 0.8669], ["N", 0.3185, 0.0293, 0.6973], ["N", 0.2694, 0.6581, 0.4819], ["Al", 0.9362, 0.9765, 0.3154], ["O", 0.3307, 0.8218, 0.7975], ["O", 0.1575, 0.2511, 0.4944], ["N", 0.5307, 0.3759, 0.8894], ["Y", 0.6205, 0.6084, 0.8664], ["Y", 0.2413, 0.5695, 0.2694], ["O", 0.4677, 0.4302, 0.5307], ["O", 0.3826, 0.7678, 0.2295], ["Al", 0.9609, 0.3946, 0.737], ["Y", 0.6375, 0.4339, 0.252], ["H", 0.9033, 0.4395, 0.2504], ["H", 0.0994, 0.815, 0.2071], ["H", 0.5587, 0.59, 0.1928], ["H", 0.0664, 0.049, 0.2205], ["H", 0.1784, 0.9588, 0.9022], ["H", 0.5407, 0.3591, 0.9291], ["H", 0.8886, 0.6156, 0.9021], ["H", 0.0801, 0.1915, 0.9168]]}, "structure_after_r2scan": {"lattice_angstrom": [[10.97, 0.0, 0.0], [-5.485, 9.5, 0.0], [0.0, 0.0, 24.624]], "sites_fractional": [["W", 0.1785, 0.6804, 0.0588], ["S", 0.8439, 0.3471, 0.995], ["S", 0.841, 0.3459, 0.1232], ["W", 0.341, 0.0133, 0.0576], ["S", 0.0096, 0.6805, 0.9959], ["S", 0.0093, 0.6781, 0.1225], ["W", 0.1761, 0.1807, 0.0602], ["S", 0.8431, 0.8462, 0.9957], ["S", 0.8411, 0.845, 0.124], ["W", 0.3419, 0.5124, 0.0586], ["S", 0.008, 0.1802, 0.9976], ["S", 0.0079, 0.1797, 0.1239], ["W", 0.5088, 0.8476, 0.0574], ["S", 0.1751, 0.5121, 0.9954], ["S", 0.1777, 0.5144, 0.1232], ["W", 0.5095, 0.3465, 0.0586], ["S", 0.1717, 0.0126, 0.996], ["S", 0.1765, 0.0137, 0.1229], ["W", 0.6772, 0.6775, 0.0592], ["S", 0.3422, 0.3456, 0.995], ["S", 0.3442, 0.3482, 0.1235], ["W", 0.8407, 0.0111, 0.0598], ["S", 0.5101, 0.6776, 0.9942], ["S", 0.5097, 0.6818, 0.1211], ["W", 0.6764, 0.18, 0.0584], ["S", 0.3413, 0.8469, 0.9935], ["S", 0.3447, 0.8503, 0.1213], ["W", 0.8398, 0.512, 0.0591], ["S", 0.5094, 0.1796, 0.9946], ["S", 0.5091, 0.1775, 0.122], ["W", 0.0079, 0.8463, 0.06], ["S", 0.674, 0.5115, 0.9945], ["S", 0.6754, 0.51, 0.1235], ["W", 0.0098, 0.3478, 0.0602], ["S", 0.6779, 0.0142, 0.9945], ["S", 0.6733, 0.0121, 0.1223], ["Al", 0.4108, 0.0243, 0.3889], ["O", 0.9351, 0.1238, 0.6048], ["N", 0.2526, 0.3717, 0.6184], ["Y", 0.8576, 0.7957, 0.8025], ["Al", 0.5454, 0.8055, 0.6886], ["N", 0.9411, 0.7707, 0.7222], ["Y", 0.7708, 0.558, 0.6933], ["N", 0.9476, 0.15, 0.3351], ["O", 0.6387, 0.4802, 0.3386], ["Y", 0.0343, 0.0492, 0.5387], ["O", 0.6211, 0.0124, 0.2629], ["Y", 0.2888, 0.1544, 0.6501], ["O", 0.0938, 0.5063, 0.5651], ["O", 0.7415, 0.2932, 0.3722], ["O", 0.4309, 0.6578, 0.5748], ["Y", 0.3625, 0.2672, 0.46], ["N", 0.4651, 0.2641, 0.7942], ["O", 0.9481, 0.983, 0.4505], ["Y", 0.5834, 0.793, 0.2614], ["O", 0.7871, 0.7105, 0.4464], ["Al", 0.0651, 0.2452, 0.2768], ["Y", 0.2472, 0.4542, 0.5313], ["O", 0.9544, 0.2738, 0.7795], ["O", 0.1108, 0.5587, 0.7386], ["Y", 0.0112, 0.2025, 0.424], ["O", 0.4223, 0.4748, 0.4113], ["O", 0.0469, 0.3809, 0.2487], ["Y", 0.3093, 0.708, 0.3952], ["Y", 0.1481, 0.783, 0.7299], ["Al", 0.4541, 0.7366, 0.5097], ["Al", 0.2882, 0.4083, 0.3632], ["Y", 0.6939, 0.9901, 0.5885], ["O", 0.6318, 0.1328, 0.8244], ["O", 0.6593, 0.581, 0.787], ["O", 0.7474, 0.6048, 0.5993], ["N", 0.5171, 0.3643, 0.6755], ["O", 0.1666, 0.8656, 0.2362], ["O", 0.5056, 0.0797, 0.4561], ["O", 0.7572, 0.8535, 0.3218], ["O", 0.0726, 0.9574, 0.6131], ["O", 0.2158, 0.0453, 0.4909], ["O", 0.2249, 0.774, 0.6441], ["O", 0.6895, 0.8063, 0.6596], ["Al", 0.0529, 0.1908, 0.7608], ["O", 0.279, 0.066, 0.8772], ["Y", 0.2144, 0.5651, 0.6521], ["O", 0.0418, 0.1641, 0.8718], ["O", 0.8651, 0.4853, 0.5224], ["Y", 0.5736, 0.2063, 0.712], ["O", 0.8561, 0.4612, 0.2719], ["Y", 0.9143, 0.937, 0.6808], ["O", 0.3259, 0.9775, 0.3163], ["O", 0.5245, 0.9177, 0.5243], ["O", 0.7639, 0.0881, 0.4374], ["Al", 0.1495, 0.8347, 0.3084], ["O", 0.6203, 0.377, 0.4516], ["N", 0.4077, 0.6359, 0.7136], ["Y", 0.8862, 0.378, 0.5975], ["O", 0.9447, 0.5554, 0.6513], ["Al", 0.7708, 0.8587, 0.4701], ["Al", 0.5844, 0.9628, 0.4501], ["O", 0.4417, 0.658, 0.3262], ["Y", 0.3009, 0.2791, 0.8562], ["O", 0.4423, 0.1991, 0.3761], ["O", 0.1729, 0.4755, 0.366], ["O", 0.0392, 0.889, 0.3411], ["Y", 0.7254, 0.0923, 0.3407], ["Al", 0.3801, 0.9439, 0.6524], ["O", 0.7975, 0.8905, 0.5396], ["Y", 0.5073, 0.5246, 0.6126], ["N", 0.5552, 0.9682, 0.6658], ["Y", 0.447, 0.4396, 0.748], ["O", 0.2583, 0.8813, 0.4159], ["Y", 0.4261, 0.9869, 0.2369], ["O", 0.0024, 0.3498, 0.6701], ["O", 0.2643, 0.3623, 0.2917], ["N", 0.7777, 0.3845, 0.741], ["O", 0.7322, 0.1924, 0.5567], ["O", 0.9821, 0.3816, 0.4545], ["O", 0.0132, 0.6232, 0.4237], ["O", 0.3898, 0.5243, 0.8465], ["O", 0.7177, 0.8404, 0.8565], ["O", 0.5136, 0.9388, 0.3786], ["Al", 0.0567, 0.5726, 0.4912], ["Y", 0.0449, 0.8399, 0.435], ["Y", 0.3222, 0.9335, 0.5165], ["O", 0.4723, 0.221, 0.2506], ["Y", 0.6128, 0.656, 0.3804], ["Y", 0.2913, 0.1696, 0.3061], ["Y", 0.7063, 0.55, 0.5109], ["O", 0.5981, 0.6004, 0.231], ["O", 0.1468, 0.6767, 0.32], ["N", 0.0651, 0.0803, 0.2579], ["Al", 0.0761, 0.2536, 0.6426], ["N", 0.5818, 0.7868, 0.4503], ["Y", 0.402, 0.0303, 0.8129], ["N", 0.9086, 0.0057, 0.7699], ["Y", 0.6837, 0.3768, 0.8253], ["Al", 0.6142, 0.3442, 0.382], ["O", 0.2258, 0.3198, 0.779], ["Y", 0.2865, 0.607, 0.7926], ["Y", 0.7494, 0.2719, 0.4747], ["O", 0.1018, 0.1578, 0.6939], ["O", 0.3707, 0.0439, 0.5976], ["O", 0.2162, 0.2294, 0.3853], ["Y", 0.8075, 0.0689, 0.832], ["Y", 0.9692, 0.4747, 0.3618], ["Y", 0.0077, 0.7325, 0.5992], ["O", 0.0864, 0.7561, 0.5176], ["O", 0.8329, 0.623, 0.8675], ["N", 0.3339, 0.0185, 0.7142], ["N", 0.2728, 0.6565, 0.4823], ["Al", 0.9425, 0.9773, 0.316], ["O", 0.2764, 0.7977, 0.8037], ["O", 0.1572, 0.2531, 0.4946], ["N", 0.5288, 0.3864, 0.8956], ["Y", 0.5974, 0.6137, 0.8752], ["Y", 0.24, 0.5681, 0.2717], ["O", 0.4715, 0.4389, 0.5292], ["O", 0.385, 0.7622, 0.2287], ["Al", 0.9479, 0.3942, 0.7342], ["Y", 0.6496, 0.4319, 0.2556], ["H", 0.9142, 0.4278, 0.2537], ["H", 0.1032, 0.796, 0.2108], ["H", 0.5275, 0.5576, 0.2029], ["H", 0.0799, 0.0398, 0.2232], ["H", 0.1972, 0.9918, 0.8952], ["H", 0.516, 0.2944, 0.9115], ["H", 0.8872, 0.6334, 0.8997], ["H", 0.0397, 0.1992, 0.9075]]}, "definitions": "The barrier for holes is the channel's valence edge less the insulator's, and that for electrons is the insulator's conduction edge less the channel's. By our own rule, the glass's valence edge passes over one filled level for every 20 anions, which in oxides usually puts it 0.2 to 0.7 eV under the highest, and with nitrogen can put it further. Its conduction edge passes over up to as many empty levels that are spread over fewer than ten atoms.", "run_times": ["r²SCAN and HSE06 on the channel in our DFT code, 2 runs (3 to 12 atoms): 22 to 28 s each on 16 vCPUs (AMD EPYC, Intel Xeon).", "melt, quench and vibrations of the glass with PET-MAD, 6 runs (104 atoms): 1,314 to 2,002 s each on 4 vCPUs (AMD EPYC, Intel Xeon).", "r²SCAN relaxation of the glass in our DFT code, 6 runs (104 atoms): 103 to 409 s each on 16 vCPUs (AMD EPYC, Intel Xeon).", "levels of the glass in our DFT code, once with HSE06 and twice with dielectric-dependent PBE0, 6 runs (104 atoms): 169 to 601 s each on 16 vCPUs (AMD EPYC, Intel Xeon).", "melt and quench of the film with PET-MAD, 16 runs (130 atoms): 887 to 4,078 s each on 4 vCPUs (AMD EPYC, Intel Xeon).", "relaxation of the sheet on the film with PET-MAD and D3, 16 runs (166 atoms): 434 to 767 s each on 4 vCPUs (AMD EPYC).", "r²SCAN+rVV10 relaxation of the stack in our DFT code, 16 runs (166 atoms): 81 to 273 s each on 16 vCPUs (AMD EPYC, Intel Xeon)."]}